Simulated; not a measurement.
{"material": "amorphous Ca₀.₆Ti₀.₄O₁.₄ on GaN", "family": "amorphous insulators on GaN and silicon carbide", "design": {"channel": "GaN", "host": "Ca", "guest": "Ti", "share": 0.4, "nitrogen": 0}, "what": "one cell of amorphous Ca₀.₆Ti₀.₄O₁.₄", "formula": "Ca27Ti18O63", "method": "Quenched from the melt with the learned potential PET-MAD, which also gave the vibrations, and relaxed with its cell in r²SCAN (our DFT code). The gap with vibrations is from one snapshot, so its difference from the gap at rest is noisy. A gap is at Γ. It passes over one filled level for every 20 anions, and up to as many empty ones that are spread over fewer than ten atoms. The optical permittivity is from r²SCAN in VASP.", "check_against_measurements": {"summary": "Barriers for holes were compared with 18 photoemission values from three groups, mostly of simple oxides on GaN. A change of insulator within one group's values was 0.63 eV off, against 1.03 eV for predicting no change, but among the metal oxides alone it was hardly better than predicting no change. Barriers for electrons failed the same check (1.6 eV off, no better than no change), and oxynitrides, the interface's own dipole and the other properties are unchecked.", "properties": {"barrier for holes": {"bar": "missed, with an error in a change of 0.63 eV, where 0.5 was allowed and predicting no change gives 1.03", "least_change_taken_as_resolved": "0.65 eV"}}, "failed": {"barrier for electrons": "an error in a change of 1.63 eV, against a bar of 0.50 and 1.60 for predicting no change"}}, "known_limit": "Against 12 measured cases on GaN and SiC, ten of this method's conduction edges were within about 0.8 eV, as often high as low. MgO's was about 3 eV too low, and that of an oxide of Al and Ti 1.5 eV too high. So a change in the barrier for electrons between insulators was no better than predicting none.", "caveats": ["By our own rule, a cell is partly crystallised if its cations' strongest Bragg peak is over half a perfect crystal's. Glassy ones have 0.15 to 0.4 of it, and some lie between.", "The hybrid's gaps of these glasses can miss those of real films by about 2 eV either way. Silica's is 9.9 eV against a measured 8.9 (Afanas'ev and Stesmans, 2000), and MgO's barriers on GaN are 2.3 eV for holes and 0.1 for electrons, against a measured 1.2 and 2.8 (Supardan and colleagues, 2019)."], "quench_ps": 13.8, "partly_crystallised": false, "density_g_cm3": 2.961, "optical_permittivity_zz": 3.336, "gap_ev": {"r2scan": 4.13, "hse06": 5.166, "dielectric_dependent_pbe0": 6.353, "dielectric_dependent_pbe0_with_vibrations": 5.872}, "cations": {"Ca": {"anions_around": 5.778, "median_bond_angstrom": 2.366}, "Ti": {"anions_around": 4.778, "median_bond_angstrom": 1.857}}, "largest_force_left_ev_angstrom": 0.029, "structure_from_learned_potential": {"lattice_angstrom": [[11.836, 0.0, 0.0], [0.0, 11.836, 0.0], [0.0, 0.0, 11.836]], "sites_fractional": [["O", 0.3598, 0.1431, 0.4291], ["Ca", 0.2248, 0.3951, 0.0617], ["O", 0.1507, 0.9652, 0.7568], ["O", 0.3734, 0.5406, 0.096], ["Ca", 0.9554, 0.0534, 0.3694], ["Ca", 0.7496, 0.0321, 0.1342], ["O", 0.2444, 0.7093, 0.4006], ["Ti", 0.0344, 0.2373, 0.5414], ["Ca", 0.5082, 0.2151, 0.1273], ["O", 0.0936, 0.547, 0.0082], ["O", 0.6404, 0.4581, 0.6711], ["Ti", 0.2562, 0.1049, 0.0325], ["Ca", 0.8987, 0.5376, 0.3912], ["O", 0.0133, 0.818, 0.8937], ["O", 0.9032, 0.9771, 0.7851], ["O", 0.5587, 0.1853, 0.9423], ["Ca", 0.7873, 0.5881, 0.0575], ["Ca", 0.4081, 0.8095, 0.4295], ["O", 0.1319, 0.1688, 0.9501], ["O", 0.8223, 0.4034, 0.0652], ["O", 0.2213, 0.6818, 0.8383], ["O", 0.5249, 0.6623, 0.5257], ["O", 0.7845, 0.6931, 0.4301], ["O", 0.1197, 0.7467, 0.1816], ["O", 0.1066, 0.9216, 0.3521], ["Ca", 0.3024, 0.8558, 0.8104], ["Ti", 0.486, 0.0572, 0.3416], ["O", 0.0893, 0.1805, 0.4054], ["O", 0.0124, 0.7747, 0.6487], ["O", 0.6258, 0.6079, 0.1465], ["O", 0.3797, 0.945, 0.3081], ["O", 0.6774, 0.1254, 0.684], ["O", 0.1409, 0.2169, 0.6451], ["Ca", 0.3206, 0.5404, 0.3011], ["Ti", 0.8612, 0.902, 0.9391], ["Ti", 0.1191, 0.7737, 0.3397], ["Ti", 0.9902, 0.4591, 0.6561], ["O", 0.9023, 0.3719, 0.3025], ["O", 0.3506, 0.104, 0.1532], ["O", 0.4519, 0.6936, 0.2728], ["Ti", 0.1376, 0.5544, 0.8482], ["O", 0.3844, 0.5467, 0.6842], ["Ca", 0.4943, 0.4507, 0.5517], ["Ti", 0.0106, 0.1596, 0.0651], ["O", 0.5732, 0.0317, 0.2036], ["O", 0.3422, 0.2477, 0.9879], ["O", 0.8729, 0.9131, 0.4646], ["O", 0.9208, 0.9497, 0.0689], ["Ti", 0.8843, 0.7745, 0.5159], ["Ca", 0.2257, 0.0678, 0.31], ["O", 0.6029, 0.2853, 0.5017], ["Ti", 0.061, 0.6016, 0.1497], ["Ca", 0.4292, 0.9265, 0.1255], ["Ca", 0.264, 0.3631, 0.6777], ["O", 0.7172, 0.9634, 0.9527], ["O", 0.2413, 0.4451, 0.8703], ["Ca", 0.7855, 0.9926, 0.6157], ["Ti", 0.028, 0.8829, 0.7567], ["O", 0.0378, 0.3017, 0.1104], ["Ca", 0.7588, 0.2871, 0.6255], ["O", 0.9084, 0.1698, 0.9472], ["O", 0.7451, 0.3329, 0.8301], ["Ca", 0.3886, 0.576, 0.8885], ["Ti", 0.4802, 0.6476, 0.1294], ["O", 0.2857, 0.9616, 0.9814], ["O", 0.3279, 0.785, 0.6171], ["O", 0.7043, 0.4705, 0.4122], ["Ca", 0.7241, 0.141, 0.8624], ["Ca", 0.6247, 0.7782, 0.9082], ["O", 0.5506, 0.999, 0.4619], ["O", 0.8096, 0.7592, 0.9515], ["Ca", 0.0419, 0.1396, 0.7878], ["O", 0.2812, 0.3253, 0.26], ["O", 0.1367, 0.5161, 0.6784], ["O", 0.1295, 0.0651, 0.1335], ["Ca", 0.7051, 0.6155, 0.5867], ["Ca", 0.6254, 0.6259, 0.3387], ["Ti", 0.6217, 0.3474, 0.3613], ["Ca", 0.8753, 0.6745, 0.7835], ["Ca", 0.1657, 0.6791, 0.5817], ["Ca", 0.9176, 0.3627, 0.9108], ["O", 0.5101, 0.4209, 0.8885], ["O", 0.475, 0.7625, 0.0269], ["O", 0.4175, 0.2486, 0.7342], ["Ti", 0.3736, 0.2913, 0.3753], ["Ca", 0.5105, 0.1418, 0.5955], ["O", 0.6916, 0.2885, 0.227], ["O", 0.0167, 0.7033, 0.4331], ["Ca", 0.0891, 0.3417, 0.3062], ["O", 0.5079, 0.2227, 0.3127], ["O", 0.1398, 0.5148, 0.2442], ["O", 0.9463, 0.3198, 0.7067], ["O", 0.0243, 0.3944, 0.5066], ["Ca", 0.1034, 0.8862, 0.0551], ["Ti", 0.8409, 0.3101, 0.1847], ["O", 0.8856, 0.5579, 0.6069], ["O", 0.3281, 0.3774, 0.495], ["O", 0.7071, 0.5862, 0.864], ["Ti", 0.4523, 0.2725, 0.8793], ["O", 0.9195, 0.6063, 0.1942], ["O", 0.4817, 0.7398, 0.7896], ["Ti", 0.6514, 0.4501, 0.8212], ["Ti", 0.4361, 0.6847, 0.6545], ["O", 0.9793, 0.5221, 0.8176], ["O", 0.9068, 0.1471, 0.5493], ["O", 0.8903, 0.1503, 0.1898], ["O", 0.4892, 0.4347, 0.3489], ["O", 0.7868, 0.7838, 0.6437]]}, "structure_after_r2scan": {"lattice_angstrom": [[12.053, -0.02, 0.039], [-0.02, 11.728, 0.026], [0.039, 0.026, 11.71]], "sites_fractional": [["O", 0.3644, 0.1478, 0.4281], ["Ca", 0.2287, 0.3991, 0.0634], ["O", 0.1468, 0.9635, 0.7563], ["O", 0.3752, 0.5385, 0.0966], ["Ca", 0.9606, 0.0528, 0.37], ["Ca", 0.7484, 0.0331, 0.143], ["O", 0.2421, 0.71, 0.3999], ["Ti", 0.0349, 0.2396, 0.5413], ["Ca", 0.5007, 0.2086, 0.1168], ["O", 0.0966, 0.5494, 0.0085], ["O", 0.6388, 0.4566, 0.6726], ["Ti", 0.2523, 0.1019, 0.03], ["Ca", 0.8956, 0.5337, 0.3944], ["O", 0.0065, 0.813, 0.8907], ["O", 0.9032, 0.9791, 0.7839], ["O", 0.5488, 0.1854, 0.9272], ["Ca", 0.7874, 0.5883, 0.0645], ["Ca", 0.4062, 0.8087, 0.4281], ["O", 0.1271, 0.1597, 0.9476], ["O", 0.8227, 0.4023, 0.0711], ["O", 0.2222, 0.6857, 0.8382], ["O", 0.5264, 0.66, 0.5277], ["O", 0.7819, 0.6903, 0.4346], ["O", 0.1166, 0.7498, 0.1805], ["O", 0.1099, 0.9234, 0.3584], ["Ca", 0.2995, 0.8597, 0.8051], ["Ti", 0.4854, 0.0588, 0.3391], ["O", 0.0925, 0.182, 0.4062], ["O", 0.0113, 0.7739, 0.6456], ["O", 0.6259, 0.6011, 0.1513], ["O", 0.3793, 0.9468, 0.3089], ["O", 0.6804, 0.1273, 0.684], ["O", 0.1391, 0.2203, 0.6461], ["Ca", 0.3198, 0.5414, 0.311], ["Ti", 0.8603, 0.9052, 0.9395], ["Ti", 0.1181, 0.775, 0.3401], ["Ti", 0.9887, 0.4603, 0.6596], ["O", 0.9096, 0.367, 0.3065], ["O", 0.3488, 0.1016, 0.149], ["O", 0.4521, 0.692, 0.2756], ["Ti", 0.1395, 0.5563, 0.8472], ["O", 0.3834, 0.5455, 0.6851], ["Ca", 0.4934, 0.4435, 0.5572], ["Ti", 0.0093, 0.1538, 0.0653], ["O", 0.5684, 0.0296, 0.1983], ["O", 0.3367, 0.2464, 0.9794], ["O", 0.8708, 0.9132, 0.4614], ["O", 0.9262, 0.9549, 0.0654], ["Ti", 0.8832, 0.7737, 0.5152], ["Ca", 0.2281, 0.0697, 0.3118], ["O", 0.6028, 0.2809, 0.5011], ["Ti", 0.0624, 0.6018, 0.1511], ["Ca", 0.4246, 0.9213, 0.1249], ["Ca", 0.2602, 0.369, 0.6692], ["O", 0.7196, 0.968, 0.9571], ["O", 0.2424, 0.4479, 0.8691], ["Ca", 0.7899, 0.9958, 0.6156], ["Ti", 0.0245, 0.8828, 0.7544], ["O", 0.0349, 0.2983, 0.1102], ["Ca", 0.7586, 0.2934, 0.6249], ["O", 0.9066, 0.1705, 0.9483], ["O", 0.7451, 0.3366, 0.8343], ["Ca", 0.3875, 0.5806, 0.891], ["Ti", 0.4832, 0.6421, 0.1327], ["O", 0.2831, 0.9577, 0.979], ["O", 0.3291, 0.7857, 0.6156], ["O", 0.7088, 0.4625, 0.4094], ["Ca", 0.7211, 0.1447, 0.8653], ["Ca", 0.6264, 0.7805, 0.9081], ["O", 0.5492, 0.9999, 0.4602], ["O", 0.8071, 0.7612, 0.9574], ["Ca", 0.0366, 0.1411, 0.7865], ["O", 0.2835, 0.3229, 0.2545], ["O", 0.135, 0.5203, 0.6781], ["O", 0.1312, 0.0619, 0.1351], ["Ca", 0.7031, 0.6216, 0.5979], ["Ca", 0.622, 0.6181, 0.3457], ["Ti", 0.6243, 0.3419, 0.3588], ["Ca", 0.8769, 0.6743, 0.7897], ["Ca", 0.1661, 0.6829, 0.5816], ["Ca", 0.9167, 0.3634, 0.9152], ["O", 0.5082, 0.424, 0.8903], ["O", 0.48, 0.758, 0.0289], ["O", 0.4185, 0.2615, 0.7207], ["Ti", 0.377, 0.2957, 0.3695], ["Ca", 0.5165, 0.14, 0.5968], ["O", 0.7026, 0.2731, 0.2341], ["O", 0.0139, 0.7031, 0.4305], ["Ca", 0.0928, 0.343, 0.3047], ["O", 0.5075, 0.225, 0.3026], ["O", 0.1455, 0.5156, 0.2427], ["O", 0.9448, 0.3194, 0.7089], ["O", 0.0271, 0.3979, 0.5076], ["Ca", 0.103, 0.8842, 0.0468], ["Ti", 0.848, 0.3047, 0.1887], ["O", 0.88, 0.5535, 0.6118], ["O", 0.3252, 0.391, 0.4833], ["O", 0.7068, 0.5896, 0.8612], ["Ti", 0.4455, 0.278, 0.871], ["O", 0.9228, 0.602, 0.196], ["O", 0.4835, 0.7408, 0.7887], ["Ti", 0.6499, 0.4514, 0.8244], ["Ti", 0.4357, 0.6842, 0.6543], ["O", 0.9817, 0.522, 0.8204], ["O", 0.9101, 0.1475, 0.5491], ["O", 0.8951, 0.1434, 0.1949], ["O", 0.4951, 0.4353, 0.3497], ["O", 0.7905, 0.7865, 0.6478]]}, "run_times": ["r²SCAN and HSE06 on the channel's crystal in our DFT code (4 atoms): 11 s on 16 vCPUs (Intel Xeon).", "melt, quench and vibrations of the glass with PET-MAD, 6 runs (108 atoms): 1,828 to 1,943 s each on 4 vCPUs (AMD EPYC).", "r²SCAN relaxation of the glass in our DFT code, 6 runs (108 atoms): 170 to 753 s each on 16 vCPUs (AMD EPYC, Intel Xeon).", "levels of the glass in our DFT code, once with HSE06 and twice with dielectric-dependent PBE0, 6 runs (108 atoms): 351 to 775 s each on 16 vCPUs (AMD EPYC, Intel Xeon).", "melt and quench of the insulator on the channel with PET-MAD, 10 runs (290 atoms): 640 to 1,522 s each on 16 vCPUs (AMD EPYC, Intel Xeon).", "r²SCAN relaxation of the stack in our DFT code, 10 runs (380 atoms): 439 to 1,402 s each on 16 vCPUs (Intel Xeon)."]}